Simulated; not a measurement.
{"formula": "CuMnCl5", "space_group": "C2/c", "property": "refractive index and optical absorption", "method": {"name": "r²SCAN+U+rVV10 by independent particles, moved to HSE06's gap, without excitons, local fields, phonons or spin–orbit coupling", "program": "dft", "known_error": "Our tests don't cover a spectrum that fails its checks."}, "notes": ["HSE06 can hold up moments and open a false gap in a compound that is really a metal, as many with one d electron or a mixed valence are.", "Coordinates of k are in the reciprocal axes of the conventional cell.", "The remaining notes are on the crystal's structure and ground state.", "r²SCAN binds monovalent Cu in halides too weakly against divalent Cu and the metal, by 0.3 to 0.5 eV for each Cu atom in our tests against measurement. So it makes the real CuCl, CuBr and CuI unstable, and halides with less Cu too stable.", "r²SCAN+U+rVV10 can choose the wrong magnetic order, or give one to a crystal that really has none."], "caution": "Some of these results are doubtful; see the notes after them.", "values": {"refractive_index_at_589_nm": null, "onset_of_direct_absorption_at_1_per_μm_eV": null}, "structure": {"cell": {"a": 6.576, "b": 11.561, "c": 8.899, "beta": 110.64}, "sites": [["Cu", "4e", 0, 0.2314, 0.25], ["Mn", "4c", 0.25, 0.25, 0], ["Cl", "4e", 0, 0.8342, 0.25], ["Cl", "8f", 0.0363, 0.3591, 0.4468], ["Cl", "8f", 0.1651, 0.1012, 0.1386]], "relaxed_in": "r²SCAN+U+rVV10 (U = 1.7 eV on Mn)", "starting_structure": "a calculated one from the Alexandria database"}, "ground_state": {"method": "r²SCAN+U+rVV10", "program": "dft", "energy_above_hull_meV_per_atom": 58, "magnetic_order": "ferrimagnetic", "kind_of_order_is_decided_in_this_method": false}, "notes_on_the_results": {"notes": ["The unshifted direct gap is under 0.15 eV. The dipoles grow as one over that gap, and a shift doesn't shrink them, so the absorption near the edge can be far too high. So none of the figures in these notes is given as a value.", "Optical spectrum by independent particles, in the DFT code with r²SCAN+U+rVV10, without excitons, local fields, phonons or spin–orbit coupling. Every transition is moved up by 0.86 eV, which makes the least direct gap 0.99 eV, as in HSE06. The band gap in HSE06 is 0.91 eV, and without phonons nothing is absorbed between the two.", "The transition across r²SCAN+U+rVV10's least direct gap, at the zone-boundary point k = (0, 1, 0), is forbidden or nearly so: its Kane energy 2|p|²/m is under 0.01 eV. No transition at that point up to 3.0 eV higher has a mean Kane energy of 1 eV.", "Averaged over polarisations, absorption reaches 1 per μm (10⁴ cm⁻¹) at 1.11 eV, which is 0.20 eV above the band gap of 0.91 eV, and 10 per μm at 1.31 eV. At 589 nm (2.10 eV) it is 13 per μm.", "Some polarisation reaches 1 per μm at 1.09 eV, and at 1.19 eV all of them do, a spread of 0.10 eV. The first polarisation lies along b and the last at 8° from a, 90° apart.", "Up to 8 eV, the mean ε₂, smoothed by 0.1 eV, has peaks of 7.1 at 1.4 eV, 3.2 at 2.8 eV and 2.6 at 5.1 eV.", "With the ions held, the mean permittivity is 5.92 in the static limit, for a long-wave index of 2.43 and a birefringence of 0.375. At 589 nm the mean refractive index is 2.13 (1.75 at 32° from a, 2.26 along b and 2.35 at 11° from c), with a birefringence of 0.596. That photon's energy lies above the direct gap, so the index there is the real part of a complex one, and can change fast with the wavelength. The mean index rises by 0.0061 from 656 to 486 nm, for an Abbe number of 186.2, which doesn't count, since the crystal absorbs at or near those wavelengths.", "Sunlight (AM1.5G) offers 52.1 mA/cm² above the band gap of 0.91 eV, of which a film 500 nm thick on a mirror, with no reflection at its front, absorbs 43.7 by direct transitions. With only the radiative loss of a perfect absorber with that gap, the film's efficiency would be 25.0%.", "The shift exceeds the gap that it corrects, so the strength of the absorption near the edge is uncertain. In a magnet one shift for all transitions is crude, and those within an ion's own shell, which colour many such crystals, are missing. Local fields would lower the index and the absorption most for light polarised perpendicular to its layers.", "The remaining notes are on the crystal's structure and ground state.", "The magnetic order is undecided, since the lowest states are too close to rank with confidence.", "The crystal has moments on Cu, which has no U, and in our tests on such compounds so narrow a gap in r²SCAN+U+rVV10 was typically a seventh of HSE06's."]}, "run_times": {"this_property": ["HSE06 single point, 2 runs (14 atoms, 24 k-points, spin-polarised): 36 to 37 s each on 16 vCPUs (Intel Xeon).", "PBEsol+U single point, 2 runs (14 atoms, 12 k-points, spin-polarised): 4 s each on 4 vCPUs (AMD EPYC).", "PBEsol+U search for the lowest filling of the orbitals (14 atoms, 12 k-points, spin-polarised, light settings): 5 s on 4 vCPUs (AMD EPYC).", "HSE06 single point with band energies (14 atoms, 24 k-points, bands at 5 k-points, spin-polarised): 41 s on 16 vCPUs (Intel Xeon).", "r²SCAN+U+rVV10 single point with independent-particle optics (14 atoms, 320 k-points, 160-point k-mesh for the optics, 142 bands, k·p interpolation between the k-points, spin-polarised): 1.9 min on 16 vCPUs (Intel Xeon).", "r²SCAN+U+rVV10 single point with independent-particle optics (14 atoms, 320 k-points, 1 k-point for the optics, 28 empty bands, spin-polarised): 73 s on 16 vCPUs (Intel Xeon).", "Together these used 81 vCPU-minutes."]}}